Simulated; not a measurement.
{"formula": "Ag2C2O5", "space_group": "P1", "property": "lattice thermal conductivity", "of": {"temperature_K": 600}, "method": {"name": "the phonons' Boltzmann equation by relaxation times, with three-phonon and isotope scattering, and wave-like tunnelling between branches, on forces from r²SCAN", "program": "The DFT code and phono3py 4.13, with our own scripts for the force constants", "known_error": "In our tests near 300 K, some in PBEsol, crystals that were too anharmonic for this method or had imaginary modes came out at 0.3 to 4 times the measured value."}, "notes": ["The crystal is taken as perfectly ordered, and any mixing of its elements on one kind of site, as in a solid solution, would usually lower the conductivity, and greatly if their masses differ widely.", "An element's sites are numbered in the order in which the structure lists them.", "Wavevectors q are in the reciprocal axes of the conventional cell.", "The remaining notes are on the crystal's structure and ground state.", "r²SCAN puts Cu's and Ag's filled d levels too high, so such a compound's gap is typically 0.8 to 1.5 eV too narrow, and can close."], "caution": "Some of these results are doubtful; see the notes after them.", "structure": {"cell": {"a": 3.791, "b": 5.283, "c": 5.696, "alpha": 75.92, "beta": 96.84, "gamma": 88.52}, "sites": [["Ag", "1a", 0, 0, 0], ["Ag", "1a", 0.2675, 0.2363, 0.3981], ["C", "1a", 0.3865, 0.5091, 0.8612], ["C", "1a", 0.6874, 0.7071, 0.5007], ["O", "1a", 0.217, 0.5777, 1.0126], ["O", "1a", 0.4921, 0.7223, 0.6932], ["O", "1a", 0.453, 0.2805, 0.8475], ["O", "1a", 0.7106, 0.9319, 0.3659], ["O", "1a", 0.8074, 0.4953, 0.4831]], "relaxed_in": "r²SCAN", "starting_structure": "a calculated one from the Alexandria database"}, "values": {"conductivity_W_per_m_K": null}, "ground_state": {"method": "r²SCAN", "program": "dft", "energy_above_hull_meV_per_atom": 80, "magnetic_order": "none"}, "notes_on_the_results": {"notes": ["The conductivity isn't settled, since the fitted force constants give imaginary phonons, among them a long sound wave of 9i cm⁻¹ at q = (1/12, 0, 1/12) (in the Brillouin zone of P1), with 68% of its kinetic energy on Ag (34% on Ag2 and 34% on Ag1) and 24% on O, which may be the fit's error or a real instability.", "With the imaginary modes simply left out, phono3py gives 0.76 W/(m K) at 600 K, as a mean over directions, with principal values from 0.41 to 0.98. That is by relaxation times and tunnelling, and without four-phonon scattering. It may be far off, and counts as no value. In our test in DFT, five real crystals with modes of up to 110i cm⁻¹ came out at 0.3 to 1.9 times their measured conductivities.", "A separate calculation of its harmonic spectrum, by frozen waves, found no imaginary mode at its own wavevectors.", "The remaining notes are on the crystal's structure and ground state.", "The crystal's relaxation moved far from the starting structure."]}, "run_times": {"this_property": ["Drawing of randomly displaced supercells: 3 s on 4 vCPUs (AMD EPYC).", "r²SCAN single point, 278 runs: from 6 s (27 atoms, 2×2×2 k-mesh) to 40 s (36 atoms, 16 k-points) on 4 vCPUs, summing to 92 min.", "r²SCAN single point, 22 runs (45 atoms, 12 k-points): 6 to 16 s each on 16 vCPUs, summing to 3.9 min.", "r²SCAN DFPT permittivity and Born charges with their ground state (9 atoms, 140 k-points, further k-points of its own for the field's response): 64 s on 16 vCPUs (Intel Xeon).", "phono3py, harmonic phonons, after a fit of force constants to given forces (9 atoms, 1,053 q-points): 7.3 min on 16 vCPUs (Intel Xeon).", "phono3py, phonon Boltzmann transport by relaxation times with three-phonon scattering, after a fit of force constants to given forces (9 atoms, 1,053 q-points): 9.9 min on 16 vCPUs (Intel Xeon).", "Together these used 12 vCPU-hours."]}}